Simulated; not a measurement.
{"formula": "Cs2Mg3I8", "space_group": "C2/m", "property": "Bader charges", "method": {"name": "r²SCAN+rVV10, with Bader's analysis of the density", "program": "our DFT code", "known_error": "In our tests on over 100 crystals, our DFT code's and VASP's mean charges of an element differed by 0.01 e in the median, and by about 0.3 e at most, in perchlorates, where our DFT code's match a calculation with all the electrons."}, "notes": ["A Bader charge is not an oxidation state: in a salt it's usually smaller, and in an alloy it also counts how the atoms share the space.", "Our own script averages the atoms' charges, and gives any maximum of the density on a bond between two like atoms of a non-metal or metalloid to those atoms.", "The values leave out spin–orbit coupling.", "The remaining notes are on the crystal's structure and ground state.", "The gap of a halide in r²SCAN+rVV10 is typically 25 to 35% too narrow, by our tests.", "With spin–orbit coupling a gap in r²SCAN+rVV10 is usually too narrow, so it needn't be nearer the real one than the gap without."], "structure": {"cell": {"a": 18.392, "b": 8.571, "c": 7.466, "beta": 106.32}, "sites": [["Cs", "4i", 0.2562, 0, 0.8304], ["Mg", "2a", 0, 0, 0], ["Mg", "4h", 0, 0.2604, 0.5], ["I", "4i", 0.0931, 0, 0.3936], ["I", "4i", 0.3995, 0, 0.5622], ["I", "8j", 0.0893, 0.2405, 0.889]], "relaxed_in": "r²SCAN+rVV10", "starting_structure": "a calculated one from the Alexandria database"}, "values": {"mean_charges_e": {"Cs": 0.83, "Mg": 1.68, "I": -0.84}, "mean_basin_volumes_Å3": {"Cs": 40.1, "Mg": 6.6, "I": 52.0}}, "ground_state": {"method": "r²SCAN+rVV10", "program": "our DFT code", "energy_above_hull_meV_per_atom": 65, "magnetic_order": "none"}, "notes_on_the_results": {"notes": ["The basins leave out 9% of the cell, where the density is under 0.001 electrons per bohr³."]}, "run_times": {"this_property": ["Our DFT code, r²SCAN+rVV10 single point with Bader charges (13 atoms, 75 k-points): 11 s on 16 vCPUs (AMD EPYC)."]}}